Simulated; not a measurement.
{"formula": "Zr2Co6B", "space_group": "Fm-3m", "property": "surface energy and work function", "of": {"face": "(1 1 1)", "termination": "ZrCo3, with B at 1.12 Å beneath it as cut"}, "method": {"name": "r²SCAN on a slab", "program": "dft", "known_error": "In our r²SCAN tests on four faces of Fe and Ni, work functions were 0.25 to 1.0 eV too low, and Fe's mean surface energy matched measurement; other magnets' are untested."}, "notes": ["Those differ slightly, which adds to the error of any difference between the runs, and can by itself fail a check.", "The slab was started in the crystal's magnetic order, and no other was tried at the face.", "The surface stress is rough: in our test on one face of a metal, it went from 0.8 to 1.9 N/m with the mesh and the thickness.", "The moments are sizes, for each element's outermost atoms, however deep those lie. Each is within a sphere whose radius is about 0.4 of its atom's shortest bond, so a change in that bond at the face changes the value by that alone.", "The cut breaks 24.5 Co–Co (2.55 Å) and 24.5 Zr–Co (2.66 Å) bonds per nm², for the two new faces together.", "The slab is bare and stoichiometric. A learned potential (PET-OMat) chose its cut and starting positions, from which r²SCAN relaxed it. A reconstruction may have been missed, and no other thickness was tried.", "The remaining notes are on the crystal's structure and ground state.", "r²SCAN puts the magnetic metals Cr, Fe and Co too low in energy beside many of their compounds, so one that has been made can seem unstable, most of all where that element is among its competing phases.", "r²SCAN can give a metal moments that are too large, or that the real one lacks, and can choose the wrong order."], "structure": {"cell": {"a": 7.522}, "sites": [["Zr", "8c", 0.25, 0.25, 0.25], ["Co", "24e", 0.2607, 0, 0], ["B", "4a", 0, 0, 0]], "relaxed_in": "r²SCAN", "starting_structure": "a calculated one, made by putting other elements into a structure from the Materials Project or the Crystallography Open Database and relaxing it with the learned potential PET-OMat", "slab": {"atoms": 27, "thickness_A": 13.0, "surface_cell": {"a": 5.32, "b": 5.32, "gamma": 120.0}}}, "values": {"surface_energy_J_per_m2": 2.44, "work_function_eV": 4.56, "tensile_surface_stress_averaged_over_directions_N_per_m": 1.7, "outer_atoms_move_out_from_slab_middle_A": {"Zr": 0.01, "Co": 0.0}, "moment_within_spheres_of_topmost_atoms_μB": {"Co": 1.25}, "their_moment_within_spheres_in_the_crystal_μB": {"Co": 0.71}}, "ground_state": {"method": "r²SCAN", "program": "dft", "energy_above_hull_meV_per_atom": 87, "magnetic_order": "ferromagnetic"}, "run_times": {"this_property": ["The learned potential PET-OMat, first guess at the structure, which DFT may not use (9 atoms): 8 s on 4 vCPUs (AMD EPYC).", "The learned potential PET-OMat, screening and relaxations of candidate slabs, 3 runs (at most 96 atoms): from 36 s (1 face) to 74 s (7 faces) on 16 vCPUs, summing to 2.5 min.", "r²SCAN relaxation in a fixed cell (27 atoms, 49 k-points, spin-polarised, cell with vacuum, 6 steps): 5 s on one H100 GPU.", "r²SCAN relaxation in a fixed cell (27 atoms, 49 k-points, spin-polarised, cell with vacuum, 5 steps): 2.7 min on 4 vCPUs (Intel Xeon 6975P-C).", "r²SCAN single point (27 atoms, 121 k-points, spin-polarised, cell with vacuum): 5.8 min on 4 vCPUs (Intel Xeon Platinum 8488C).", "r²SCAN single point, 3 runs (spin-polarised): from 1.7 min (9 atoms, 2,178 k-points) to 7.7 min (27 atoms, 121 k-points, cell with vacuum) on 4 vCPUs (Intel Xeon), summing to 12 min.", "r²SCAN single point (9 atoms, 2,200 k-points, spin-polarised): 6 s on one H100 GPU.", "r²SCAN relaxation in a fixed cell, 2 runs (spin-polarised, cell with vacuum, 6 steps): 2.5 min (36 atoms, 35 k-points) and 4.3 min (54 atoms, 28 k-points) on 16 vCPUs.", "r²SCAN single point, 3 runs (spin-polarised): from 3.4 min (18 atoms, 1,188 k-points) to 4.1 min (36 atoms, 88 k-points, cell with vacuum) on 16 vCPUs, summing to 11 min.", "Together these used 6.8 vCPU-hours and 11 s of an H100.", "These runs were for 4 cuts of its faces together."]}}